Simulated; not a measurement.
{"formula": "Sr2BiIn3O8", "space_group": "R3m", "property": "infrared spectrum", "method": {"name": "r²SCAN, from the harmonic vibrations at Γ and the Born charges", "program": "dft", "known_error": "In our tests of r²SCAN on 200 measured infrared and Raman lines of 41 crystals, half of the frequencies were within 1.6% and nine in ten within 7%, soft ones worst, but no intensity was compared with a measurement."}, "notes": ["By symmetry, the optical modes are 10A1 + 13E, seen in both Raman and infrared spectra; and 3A2, seen in neither.", "Only a few kinds of bond are examined in naming a mode's motion, so it may also stretch others.", "The lines are at their harmonic, transverse frequencies. Stability away from Γ wasn't calculated. Intensities are areas, averaged over directions and for a mole of the formula as it's written. A relative one has the largest as 100, and is null where symmetry forbids the line. Brackets give the direction of the field that is absorbed. Only the main shares of the kinetic energy are given.", "r²SCAN can greatly overstate the polar distortion of a salt of Pb or Bi, and the frequencies and the static permittivity may then be well off.", "The values leave out spin–orbit coupling.", "The remaining notes are on the crystal's structure and ground state.", "With spin–orbit coupling a gap in r²SCAN is usually too narrow, so it needn't be nearer the real one than the gap without."], "structure": {"cell": {"a": 6.616, "c": 17.718}, "sites": [["Sr", "3a", 0, 0, 0], ["Sr", "3a", 0, 0, 0.3737], ["Bi", "3a", 0, 0, 0.6177], ["In", "9b", 0.1705, 0.8295, 0.8306], ["O", "3a", 0, 0, 0.232], ["O", "3a", 0, 0, 0.7783], ["O", "9b", 0.1505, 0.8495, 0.0975], ["O", "9b", 0.1705, 0.8295, 0.569]], "relaxed_in": "r²SCAN", "starting_structure": "a calculated one from the Alexandria database"}, "values": {"infrared_active_lines": 23, "strongest_line_cm-1": 374, "its_intensity_km_per_mol": 3219, "total_intensity_km_per_mol": 8937, "highest_polar_longitudinal_frequency_cm-1": 595, "lines": [{"frequency_cm-1": 84, "symmetry": "A2", "relative_intensity": null, "raman_active": false, "kinetic_energy": "In 92%"}, {"frequency_cm-1": 91, "symmetry": "E (⊥ c)", "relative_intensity": 0, "raman_active": true, "kinetic_energy": "In 52%, Sr 38%"}, {"frequency_cm-1": 101, "symmetry": "A1 (∥ c)", "relative_intensity": 0, "raman_active": true, "kinetic_energy": "Bi 64%, Sr 19%"}, {"frequency_cm-1": 101, "symmetry": "E (⊥ c)", "relative_intensity": 0, "raman_active": true, "kinetic_energy": "Bi 63%, In 22%"}, {"frequency_cm-1": 124, "symmetry": "E (⊥ c)", "relative_intensity": 1, "raman_active": true, "kinetic_energy": "Sr 59%, In 30%"}, {"frequency_cm-1": 127, "symmetry": "A1 (∥ c)", "relative_intensity": 0, "raman_active": true, "kinetic_energy": "Sr 86%"}, {"frequency_cm-1": 153, "symmetry": "E (⊥ c)", "relative_intensity": 0, "raman_active": true, "kinetic_energy": "In 65%, Sr 32%"}, {"frequency_cm-1": 202, "symmetry": "A1 (∥ c)", "relative_intensity": 8, "raman_active": true, "kinetic_energy": "In 40%, Sr 36%, O 18%"}, {"frequency_cm-1": 217, "symmetry": "E (⊥ c)", "relative_intensity": 0, "raman_active": true, "kinetic_energy": "In 56%, Sr 29%"}, {"frequency_cm-1": 239, "symmetry": "E (⊥ c)", "relative_intensity": 18, "raman_active": true, "kinetic_energy": "O 86%", "motion": "stretches In–O"}, {"frequency_cm-1": 243, "symmetry": "A2", "relative_intensity": null, "raman_active": false, "kinetic_energy": "O 100%", "motion": "stretches In–O"}, {"frequency_cm-1": 256, "symmetry": "A1 (∥ c)", "relative_intensity": 0, "raman_active": true, "kinetic_energy": "In 49%, Sr 30%, O 20%"}, {"frequency_cm-1": 285, "symmetry": "E (⊥ c)", "relative_intensity": 5, "raman_active": true, "kinetic_energy": "O 96%"}, {"frequency_cm-1": 301, "symmetry": "E (⊥ c)", "relative_intensity": 18, "raman_active": true, "kinetic_energy": "O 91%"}, {"frequency_cm-1": 303, "symmetry": "A1 (∥ c)", "relative_intensity": 10, "raman_active": true, "kinetic_energy": "O 71%, In 27%"}, {"frequency_cm-1": 312, "symmetry": "A1 (∥ c)", "relative_intensity": 23, "raman_active": true, "kinetic_energy": "O 75%, In 21%"}, {"frequency_cm-1": 362, "symmetry": "A2", "relative_intensity": null, "raman_active": false, "kinetic_energy": "O 92%", "motion": "stretches In–O"}, {"frequency_cm-1": 374, "symmetry": "E (⊥ c)", "relative_intensity": 100, "raman_active": true, "kinetic_energy": "O 88%", "motion": "stretches In–O"}, {"frequency_cm-1": 399, "symmetry": "E (⊥ c)", "relative_intensity": 18, "raman_active": true, "kinetic_energy": "O 97%", "motion": "stretches In–O"}, {"frequency_cm-1": 402, "symmetry": "A1 (∥ c)", "relative_intensity": 29, "raman_active": true, "kinetic_energy": "O 90%", "motion": "stretches In–O"}, {"frequency_cm-1": 419, "symmetry": "E (⊥ c)", "relative_intensity": 9, "raman_active": true, "kinetic_energy": "O 93%", "motion": "stretches Bi–O and In–O"}, {"frequency_cm-1": 440, "symmetry": "A1 (∥ c)", "relative_intensity": 0, "raman_active": true, "kinetic_energy": "O 98%"}, {"frequency_cm-1": 471, "symmetry": "E (⊥ c)", "relative_intensity": 27, "raman_active": true, "kinetic_energy": "O 95%", "motion": "stretches In–O"}, {"frequency_cm-1": 513, "symmetry": "E (⊥ c)", "relative_intensity": 0, "raman_active": true, "kinetic_energy": "O 98%", "motion": "stretches In–O"}, {"frequency_cm-1": 560, "symmetry": "A1 (∥ c)", "relative_intensity": 9, "raman_active": true, "kinetic_energy": "O 98%", "motion": "stretches In–O and Bi–O"}, {"frequency_cm-1": 589, "symmetry": "A1 (∥ c)", "relative_intensity": 0, "raman_active": true, "kinetic_energy": "O 99%", "motion": "stretches In–O and Bi–O"}]}, "ground_state": {"method": "r²SCAN", "program": "dft", "energy_above_hull_meV_per_atom": 97, "magnetic_order": "none"}, "notes_on_the_results": {"notes": ["The Born charges, as means over directions and each element's atoms, are 2.49 for Sr, 2.92 for Bi, 3.23 for In and −2.20 for O. A line's dipole needn't follow from the mean Born charges, since their principal values run from −3.50 to −1.40 for O.", "The remaining notes are on the crystal's structure and ground state.", "Without spin–orbit coupling, a wide gap in r²SCAN of an oxide of Bi is typically within about 10% of the measured edge of absorption."]}, "run_times": {"this_property": ["r²SCAN DFPT Γ-point phonons, permittivity and Born charges with their ground state (14 atoms, 4×4×4 k-mesh, further k-points of its own for the field's response): 22 s on 16 vCPUs (AMD EPYC)."]}}